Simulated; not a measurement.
{"formula": "ScHfFeCo", "space_group": "F-43m", "property": "magnetic ground state among collinear orders", "method": {"name": "r²SCAN", "program": "dft", "known_error": "On metals of V to Ni other than oxides and halides in our tests, it told rightly whether a magnet has a net moment or is an antiferromagnet in 82 of 96, made strong magnets' net moments 14% too large on average, and gave moments to 13 of 22 that have no magnetic order. Its competing phases and elements may have used any of our builds. Put on one zero, their energies agreed within 0.13 meV per atom in nine of ten, but about one magnetic run in fifty ended in another state."}, "notes": ["The moments are spins alone, and a site's is that within a sphere whose radius is about 0.4 of its atom's shortest bond.", "The values with spin–orbit coupling rest on a further run, with no atom moved and the spins started along c. All the others leave it out.", "r²SCAN puts the magnetic metals Cr, Fe and Co too low in energy beside many of their compounds, so one that has been made can seem unstable, most of all where that element is among its competing phases.", "Plain r²SCAN's moments in the antiferromagnetic metals that we tested were about right where the measured ones are large, but 1 to 2 μB too high where those are about 2 μB or less. Plain r²SCAN also gives moments, small or large, to many metals that have no magnetic order."], "caution": "Some of these results are doubtful; see the notes after them.", "structure": {"cell": {"a": 6.27}, "sites": [["Sc", "4a", 0, 0, 0], ["Hf", "4b", 0.5, 0.5, 0.5], ["Fe", "4c", 0.25, 0.25, 0.25], ["Co", "4d", 0.75, 0.75, 0.75]], "relaxed_in": "r²SCAN", "starting_structure": "a calculated one from the Alexandria database"}, "values": {"magnetic_order": "antiferromagnetic", "kind_of_order_is_decided_in_this_method": true, "net_moment_μB_per_formula_unit": 0.0, "site_moments_μB": {"Fe": [1.23, -1.23], "Co": [1.16, -1.16]}, "with_spin_orbit": {"sizes_of_spin_moments_μB": {"Fe": 1.21, "Co": 1.15}}, "without_it_on_the_same_k_points": {"sizes_of_spin_moments_μB": {"Fe": 1.21, "Co": 1.16}}, "list_of_orders": [{"order": "the ground state's order (spins opposed in 1/3 of the Co–Fe pairs at 3.12 Å and all at 5.41 Å)", "energy_meV_per_magnetic_atom": -38}, {"order": "spins opposed in half of the Co–Fe pairs at 3.12 Å and all at 5.41 Å (0.5 to 1.3 μB on Fe)", "energy_meV_per_magnetic_atom": -13.0}, {"order": "parallel spins (0.6 μB on Fe)", "energy_meV_per_magnetic_atom": 0}, {"order": "spins opposed in half of the Co–Fe pairs at 3.12 Å and half at 5.41 Å (0.5 μB on Fe and 0.7 μB on Co)", "energy_meV_per_magnetic_atom": 45}]}, "ground_state": {"method": "r²SCAN", "program": "dft", "energy_above_hull_meV_per_atom": 101}, "notes_on_the_results": {"notes": ["By their coarse meshes of k-points, the list's energies can be several meV off.", "Spins are opposed in 1/3 of the Co–Fe pairs at 3.13 Å and in 2/3 of the Co–Co pairs at 4.43 Å. The spins form alternating (100) layers, 3.1 Å apart.", "This is the lowest state found from 15 collinear starts. The list's distances and energies, per Fe or Co atom, are from rougher runs with fewer k-points, on the structure relaxed from parallel spins. With the two compared states relaxed and with the full k-points, this state lies 44 meV per Fe or Co atom below parallel spins. The list leaves out the state without moments, which lies at +53.", "In its magnetic order, a distortion strains the crystal by up to 1.1%, which is averaged out in the structure that is given."]}}